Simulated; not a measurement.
{"formula": "TmAl3(BO3)4", "space_group": "R32", "property": "Raman spectrum", "method": {"name": "harmonic modes at Γ, from force constants, Born charges and Raman tensors by perturbation theory in r²SCAN, with Placzek's formula for a powder's areas at 532 nm and 300 K, off resonance", "program": "Our DFT code, with our own scripts for the modes, their symmetries and their areas", "known_error": "In our tests on 40 insulators, half of 110 measured Raman lines were met within 1.4%, and nine in ten within 7%; the line of largest area was the one that is measured strongest in 8 of 10 crystals (whose spectra we took from memory), and no efficiency was set against a measured one."}, "notes": ["Strongest means of largest area. Widths aren't calculated, and a narrow line may stand taller.", "Only a few kinds of bond are examined in naming a mode's motion, so it may also stretch others.", "Our tests of these vibrations against measurement had no crystal with a partly filled 4f shell in the core.", "Stability away from Γ wasn't calculated.", "The remaining notes are on the crystal's structure and ground state.", "Tm is calculated as trivalent, with its 4f electrons held in the core, so their moment and levels are left out. Its PAW file is pslibrary's, regenerated with an added f projector that was set by agreement with VASP.", "Tm's empty 4f level may really lie below the conduction band, and narrow the gap.", "The gap in r²SCAN is usually too narrow, unless a real 4f level lies inside it."], "values": {"lines_allowed_by_symmetry": 26, "strongest_line_cm-1": 1023, "strongest_line_percent_of_area": 30, "strongest_line_efficiency_1e-9_per_cm_per_sr": 11, "total_efficiency_1e-9_per_cm_per_sr": 38, "lines": [{"frequency_cm-1": 104, "symmetry": "E", "area_percent_of_strongest": 5, "kinetic_energy_and_motion": "Tm 56%, O 28%"}, {"frequency_cm-1": 233, "symmetry": "E", "area_percent_of_strongest": 4, "kinetic_energy_and_motion": "O 74%; shifts BO₃ groups"}, {"frequency_cm-1": 261, "symmetry": "E", "area_percent_of_strongest": 8, "kinetic_energy_and_motion": "O 74%, Al 17%"}, {"frequency_cm-1": 266, "symmetry": "A1", "area_percent_of_strongest": 3, "kinetic_energy_and_motion": "O 58%, Al 27%; shifts BO₃ groups"}, {"frequency_cm-1": 306, "symmetry": "E", "area_percent_of_strongest": 22, "kinetic_energy_and_motion": "O 64%, Al 24%"}, {"frequency_cm-1": 342, "symmetry": "E", "area_percent_of_strongest": 25, "kinetic_energy_and_motion": "O 88%; turns BO₃ groups"}, {"frequency_cm-1": 376, "symmetry": "E", "area_percent_of_strongest": 7, "kinetic_energy_and_motion": "O 78%, Al 18%; turns BO₃ groups"}, {"frequency_cm-1": 396, "symmetry": "E", "area_percent_of_strongest": 39, "kinetic_energy_and_motion": "O 56%, Al 31%"}, {"frequency_cm-1": 398, "symmetry": "A1", "area_percent_of_strongest": 2, "kinetic_energy_and_motion": "O 65%, Al 34%"}, {"frequency_cm-1": 424, "symmetry": "E", "area_percent_of_strongest": 3, "kinetic_energy_and_motion": "O 78%"}, {"frequency_cm-1": 489, "symmetry": "E", "area_percent_of_strongest": "<1", "kinetic_energy_and_motion": "O 49%, Al 38%; stretches Al–O"}, {"frequency_cm-1": 499, "symmetry": "E", "area_percent_of_strongest": 4, "kinetic_energy_and_motion": "Al 53%, O 45%; stretches Al–O"}, {"frequency_cm-1": 534, "symmetry": "E", "area_percent_of_strongest": 10, "kinetic_energy_and_motion": "O 59%, Al 38%; stretches Al–O"}, {"frequency_cm-1": 559, "symmetry": "A1", "area_percent_of_strongest": 7, "kinetic_energy_and_motion": "O 64%, Al 32%; stretches Al–O"}, {"frequency_cm-1": 613, "symmetry": "E", "area_percent_of_strongest": 12, "kinetic_energy_and_motion": "O 79%; bends BO₃ groups"}, {"frequency_cm-1": 674, "symmetry": "A1", "area_percent_of_strongest": 1, "kinetic_energy_and_motion": "O 87%; bends BO₃ groups"}, {"frequency_cm-1": 680, "symmetry": "E", "area_percent_of_strongest": 10, "kinetic_energy_and_motion": "O 78%, B 19%; bends BO₃ groups"}, {"frequency_cm-1": 711, "symmetry": "E", "area_percent_of_strongest": 4, "kinetic_energy_and_motion": "O 78%, B 19%; bends BO₃ groups"}, {"frequency_cm-1": 757, "symmetry": "E", "area_percent_of_strongest": 40, "kinetic_energy_and_motion": "O 50%, B 47%; bends BO₃ groups"}, {"frequency_cm-1": 978, "symmetry": "A1", "area_percent_of_strongest": 3, "kinetic_energy_and_motion": "O 100%; stretches B–O symmetrically"}, {"frequency_cm-1": 997, "symmetry": "E", "area_percent_of_strongest": "<1", "kinetic_energy_and_motion": "O 99%; stretches B–O symmetrically"}, {"frequency_cm-1": 1023, "symmetry": "A1", "area_percent_of_strongest": 100, "kinetic_energy_and_motion": "O 97%; stretches B–O symmetrically"}, {"frequency_cm-1": 1272, "symmetry": "E", "area_percent_of_strongest": "<1", "kinetic_energy_and_motion": "B 74%, O 25%; stretches B–O antisymmetrically"}, {"frequency_cm-1": 1306, "symmetry": "E", "area_percent_of_strongest": 1, "kinetic_energy_and_motion": "B 68%, O 31%; stretches B–O antisymmetrically"}, {"frequency_cm-1": 1319, "symmetry": "A1", "area_percent_of_strongest": 8, "kinetic_energy_and_motion": "B 70%, O 29%; stretches B–O antisymmetrically"}, {"frequency_cm-1": 1345, "symmetry": "E", "area_percent_of_strongest": 19, "kinetic_energy_and_motion": "B 71%, O 28%; stretches B–O antisymmetrically"}], "optical_modes_by_where_symmetry_allows_them": {"Raman": "7A1", "infrared": "12A2", "Raman and infrared": "19E"}, "mean_electronic_permittivity": 3.07}, "structure": {"cell": {"a": 9.261, "c": 7.19}, "sites": [["Tm", "3a", 0, 0, 0], ["Al", "9d", 0.4445, 0, 0], ["B", "3b", 0, 0, 0.5], ["B", "9e", 0.5562, 0, 0.5], ["O", "9e", 0.1488, 0, 0.5], ["O", "9e", 0.408, 0, 0.5], ["O", "18f", 0.0327, 0.8173, 0.186]], "relaxed_in": "r²SCAN", "starting_structure": "a measured one from the Crystallography Open Database"}, "ground_state": {"method": "r²SCAN", "program": "our DFT code", "energy_above_hull_meV_per_atom": 0, "magnetic_order_without_4f_moments": "none"}, "notes_on_the_results": {"notes": ["In the vibration at 1023 cm⁻¹, with the largest move of an atom taken as 0.1 Å, the first-order changes of length include +0.05 to +0.11 Å for B–O (1.37 to 1.38 Å long) and −0.08 to −0.05 Å for Al–O (1.86 to 1.92 Å long, and changing most at 1.86).", "For the three strongest lines, the sites with at least 15% of the kinetic energy are: O3 (49%), O1 (27%) and O2 (21%) in the A1 line at 1023 cm⁻¹; B2 (47%) and O3 (39%) in the E line at 757 cm⁻¹; O3 (45%) and Al (31%) in the E line at 396 cm⁻¹. An element's sites are numbered in the structure's order.", "Polar modes are given at their transverse frequencies, with only the Raman area that is scattered within about 15 cm⁻¹ of those. Their longitudinal and oblique waves scatter at other frequencies, up to 1467 cm⁻¹, and are left out of the lines, the total and the shares."]}, "run_times": {"this_property": ["Our DFT code, r²SCAN DFPT Γ-point phonons, permittivity and Born charges with their ground state (20 atoms, 4×4×4 k-mesh): 4.9 min on 16 vCPUs (Intel Xeon).", "Our DFT code, r²SCAN DFPT Raman tensors and χ⁽²⁾ with their ground state (20 atoms, 3×3×3 k-mesh, 4×4×4 k-mesh for the field's response in a reduced basis): 6.5 min on 16 vCPUs (Intel Xeon).", "Together these used 3.0 vCPU-hours."]}}